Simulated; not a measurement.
{"formula": "NiIrSi2", "space_group": "Pmc2_1", "property": "relaxed structure and formation energy", "method": {"name": "r²SCAN", "program": "our DFT code", "known_error": "On alloys and other crystals with few anions or none in our tests, it missed measured formation enthalpies by 0.05 eV per atom and volumes by 1.5% on average. Its competing phases and elements may have used any of our builds. Put on one zero, their energies agreed within 0.13 meV per atom in nine of ten, but about one magnetic run in fifty ended in another state."}, "notes": ["The values with spin–orbit coupling rest on a further run, with no atom moved. All the others leave it out. In our tests on six compounds, our DFT code and VASP differed by 0.01 eV per atom on average in the coupling's effect on the formation energy.", "The hull is built from a list of measured and predicted phases of these elements, in the same method. Most of those were relaxed by a learned potential and then loosely by DFT, which in a few left the potential's cell as it was.", "In our tests the cohesive energies of 22 transition metals missed by 0.4 eV per atom on average, and a compound carries its elements' errors in proportion.", "The states at the Fermi level are averaged over about 0.1 eV.", "A label such as Si1 counts that element's sites, in the structure's order.", "The formation energy is relative to ferromagnetic fcc Ni, fcc Ir and diamond Si."], "structure": {"cell": {"a": 3.312, "b": 5.906, "c": 5.368}, "sites": [["Ni", "2a", 0, 0.0481, 0], ["Ir", "2b", 0.5, 0.4373, 0.0059], ["Si", "2a", 0, 0.3131, 0.3227], ["Si", "2b", 0.5, 0.1684, 0.6786]], "relaxed_in": "r²SCAN", "before_relaxation": {"source": "a calculated one from the Open Quantum Materials Database", "space_group": "Pmc2_1", "cell": {"a": 3.501, "b": 5.653, "c": 5.347}, "sites": [["Ni", "2a", 0, 0.0564, 0], ["Ir", "2b", 0.5, 0.4376, 0.013], ["Si", "2a", 0, 0.3217, 0.3304], ["Si", "2b", 0.5, 0.1531, 0.6821]]}}, "values": {"formation_energy_eV_per_atom": -0.61, "energy_above_hull_meV_per_atom": 29, "cohesive_energy_eV_per_atom": 5.89, "band_gap_eV": 0.0, "states_at_fermi_level_per_eV_per_atom": 0.31, "unenhanced_sommerfeld_coefficient_mJ_per_K2_per_mol_of_atoms": 0.73, "density_g_per_cm3": 9.71, "volume_Å3_per_atom": 13.13, "magnetic_order": "none", "formation_energy_with_spin_orbit_eV_per_atom": -0.598, "band_gap_with_spin_orbit_eV": 0.0, "states_at_fermi_level_with_spin_orbit_per_eV_per_atom": 0.31, "dimensions_of_bonding": 3, "is_polar": true, "nearest_neighbours_Å": {"Ni–Si": 2.3, "Ir–Si": 2.37}, "neighbours": {"Ni": "6 Si at 2.30 to 2.49 Å, 2 Ni at 2.74 Å and 2 Ir at 2.83 Å", "Ir": "6 Si at 2.37 to 2.51 Å, 2 Ir at 2.78 Å and 2 Ni at 2.83 Å", "Si1": "2 Ni at 2.33 and 2.34 Å, 4 Ir (2 at 2.43 and 2 at 2.48 Å) and 2 Si at 2.67 Å", "Si2": "4 Ni (2 at 2.30 and 2 at 2.49 Å), 2 Ir at 2.37 and 2.51 Å and 2 Si at 2.67 Å"}, "lowest_mixture_of_other_formulas": [{"formula": "Ni5Ir7Si12", "space_group": "P1", "share_of_atoms": 0.857, "formation_energy_eV_per_atom": -0.665, "structure_is_from": "our own calculations"}, {"formula": "NiSi", "space_group": "Pnma", "share_of_atoms": 0.143, "formation_energy_eV_per_atom": -0.475, "structure_is_from": "the Materials Project"}], "energy_above_that_mixture_meV_per_atom": 29}, "notes_on_the_results": {"notes": ["DFT reaches this structure both by itself and after a learned potential has taken the relaxation's first steps. No distortion of lower symmetry was looked for, except any that an order of spins or orbitals brings, so the crystal may be unstable against one.", "Another structure of this formula, one from our own calculations in space group Pmn2_1, lies 29 meV per atom below the crystal. That structure has a formation energy of −0.638 eV per atom and 13.2 Å³ per atom, and is listed with 8 atoms in its primitive cell. On its own mesh of k-points, that structure's gap is zero in r²SCAN.", "The relaxed crystal is itself among the listed phases, one from OQMD.", "No lower state came from starting with parallel or opposed spins."]}, "run_times": {"relaxation_and_ground_state": ["The learned potential PET-OMat, first guess at the structure, which DFT may not use (8 atoms): 12 s on 4 vCPUs (AMD EPYC).", "Our DFT code, r²SCAN single point, 9 runs (8 atoms): from 10 s (320 k-points, light settings) to 22 s (320 k-points, spin-polarised, light settings) on 4 vCPUs (AMD EPYC), summing to 2.5 min.", "Our DFT code, r²SCAN single point, 4 runs (16 atoms, spin-polarised, light settings): from 12 s (160 k-points) to 18 s (189 k-points) on 16 vCPUs (AMD EPYC), summing to 55 s.", "Our DFT code, r²SCAN relaxation, 2 runs (8 atoms): 11 s (360 k-points, 8 steps) and 17 s (840 k-points, 6 steps) on 16 vCPUs (AMD EPYC).", "Our DFT code, r²SCAN relaxation (8 atoms, 144 k-points, 6 steps): 14 s on 4 vCPUs (AMD EPYC).", "Our DFT code, r²SCAN single point with band energies (8 atoms, 432 k-points, bands at 360 k-points): 11 s on 16 vCPUs (AMD EPYC).", "Our DFT code, r²SCAN single point with density of states (8 atoms, 250 k-points, 2,000-point k-mesh for the density of states): 10 s on 16 vCPUs (AMD EPYC).", "Our DFT code, r²SCAN+SOC single point with density of states (8 atoms, 250 k-points, 2,000-point k-mesh for the density of states): 27 s on 16 vCPUs (AMD EPYC).", "Together these used 47 vCPU-minutes."]}}